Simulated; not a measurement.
{"formula": "C12H14Cl2N2Pd", "space_group": "P-1", "property": "band gap", "method": {"name": "HSE06, without phonons or spin–orbit coupling, but for the values that name the coupling", "program": "dft", "known_error": "In our tests on crystals of molecules or rare-gas atoms, HSE06's gap was 2 to 4.6 eV narrower than our G₀W₀'s and 3.8 narrower than one measured band gap, though 0.3 above one edge of absorption."}, "notes": ["If this gap lies between the filled and the empty d levels of Pd, excitations within that shell can absorb light far below it.", "Coordinates of k are in the reciprocal axes of the conventional cell."], "values": {"band_gap_eV": 4.08, "gap_type": "direct", "valence_top_at": "zone-boundary point k = (0.5, 0, 0)", "conduction_bottom_at": "zone-boundary point k = (0.5, 0, 0)", "least_direct_gap_eV": 4.08, "band_gap_with_spin_orbit_eV": 4.04}, "structure": {"cell": {"a": 5.662, "b": 7.127, "c": 8.368, "alpha": 69.81, "beta": 80.12, "gamma": 85.42}, "sites": [["N", "2i", 0.2612, 0.8763, 0.8692], ["H", "2i", 0.071, 0.9434, 0.6669], ["H", "2i", 0.1876, 0.6648, 0.4837], ["H", "2i", 0.2129, 0.3703, 0.0889], ["H", "2i", 0.2689, 0.3899, 0.3722], ["H", "2i", 0.2968, 0.9062, 0.3709], ["H", "2i", 0.4714, 0.7968, 0.0634], ["H", "2i", 0.4952, 0.6976, 0.3943], ["Pd", "1a", 0, 0, 0], ["C", "2i", 0.2315, 0.8694, 0.716], ["C", "2i", 0.3415, 0.7594, 0.4594], ["C", "2i", 0.3686, 0.3024, 0.1482], ["C", "2i", 0.3937, 0.7726, 0.6241], ["C", "2i", 0.4013, 0.3131, 0.3054], ["C", "2i", 0.4574, 0.7914, 0.9376], ["Cl", "2i", 0.0722, 0.3122, 0.7935]], "relaxed_in": "r²SCAN+rVV10", "starting_structure": "a measured one from the Crystallography Open Database"}, "ground_state": {"method": "r²SCAN+rVV10", "program": "dft", "energy_above_hull_meV_per_atom": 187, "band_gap_eV": 2.76, "magnetic_order": "none"}, "notes_on_the_results": {"notes": ["The gap with spin–orbit coupling is HSE06's, less the 0.04 eV that the coupling takes from the gap in r²SCAN on this structure."]}, "run_times": {"this_property": ["HSE06 single point with band energies (31 atoms, 36 k-points, bands at 8 k-points): 25 s on 16 vCPUs (AMD EPYC).", "r²SCAN single point, 2 runs (31 atoms): 5 s (36 k-points) and 10 s (144 k-points) on 16 vCPUs (AMD EPYC).", "r²SCAN single point with band energies, 2 runs (31 atoms, 36 k-points): 8 s (bands at 140 k-points) and 8 s (bands at 30 k-points) on 16 vCPUs (AMD EPYC).", "r²SCAN+SOC single point with band energies (31 atoms, 36 k-points, with a search for the band edges over many further k-points): 16 s on 16 vCPUs (AMD EPYC).", "Together these used 19 vCPU-minutes.", "Of these, the runs added for a study of the band edges with spin–orbit coupling (methods run: r²SCAN, r²SCAN+SOC) used 13 vCPU-minutes.", "A calculation may also rest on runs that weren't added for it."]}}